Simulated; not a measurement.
{"formula": "MnSc2CrO6", "space_group": "P2_1/c", "property": "electronic permittivity and Born charges", "method": {"name": "HSE06 perturbation theory, with the ions held, on the structure from r²SCAN+U (U = 1.7 eV on Mn and 1 eV on Cr), in its magnetic order", "program": "dft", "known_error": "In our tests of HSE06 on 15 magnetic insulators, beside four in which it gave no value or didn't finish, the electronic permittivity was typically 6% from the measured one, and no crystal's mean error was much over 10%, except in two compounds of Eu, whose values were 20 and 51% too high."}, "notes": ["The indices and the reflectance, at normal incidence, hold well below the gap and above the vibrations, and the polarisability is by Clausius and Mossotti's relation. A single permittivity is a mean over directions, and the single index and the reflectance follow from the mean electronic permittivity. The principal indices are listed lowest first, and the birefringence is their spread.", "Tensors have x along a and y in the plane of a and b, and a Born tensor is that of the atom at its site's listed position, with a row for each direction of the field. An element's sites are numbered in the structure's order.", "The structure's stability wasn't tested in HSE06.", "The remaining notes are on the crystal's structure and ground state.", "In our tests on oxides, the gap in r²SCAN with a U missed measured ones by 0.5 eV on average, and was about as often too wide as too narrow.", "r²SCAN+U can choose the wrong magnetic order, or give one to a crystal that really has none."], "values": {"electronic_permittivity": 4.89, "refractive_index": 2.21, "principal_refractive_indices": [2.107, 2.252, 2.272], "birefringence": 0.165, "reflectance_below_the_gap": 0.142, "electronic_polarisability_Å3_per_formula_unit": 13.9, "electronic_permittivity_tensor": [[5.0, 0, 0.19], [0, 5.16, 0], [0.19, 0, 4.51]], "born_charges_e": [{"site": "Cr", "mean": 3.21, "tensor": [[3.27, 0.39, -0.43], [-0.1, 3.19, 0.26], [0.06, 0.19, 3.17]]}, {"site": "Mn", "mean": 3.42, "tensor": [[3.41, 0.31, 0.59], [0.02, 3.82, -0.06], [0.37, -0.14, 3.02]]}, {"site": "Sc", "mean": 3.85, "tensor": [[4.03, 0.16, 0.13], [0.06, 4.16, -0.03], [0.08, -0.16, 3.36]]}, {"site": "O1", "mean": -2.33, "tensor": [[-2.41, 0.48, 0.02], [0.47, -2.66, -0.16], [-0.07, -0.18, -1.91]]}, {"site": "O2", "mean": -2.37, "tensor": [[-2.36, -0.61, -0.08], [-0.64, -2.83, -0.2], [0, -0.21, -1.92]]}, {"site": "O3", "mean": -2.47, "tensor": [[-2.6, 0.51, -0.15], [0.69, -2.18, -0.16], [-0.22, -0.18, -2.63]]}]}, "structure": {"cell": {"a": 4.953, "b": 5.276, "c": 9.461, "beta": 123.51}, "sites": [["Cr", "2a", 0, 0, 0], ["Mn", "2d", 0.5, 0, 0.5], ["Sc", "4e", 0.226, 0.068, 0.7566], ["O", "4e", 0.1123, 0.1982, 0.4147], ["O", "4e", 0.24, 0.7015, 0.4295], ["O", "4e", 0.382, 0.0728, 0.2322]], "relaxed_in": "r²SCAN+U (U = 1.7 eV on Mn and 1 eV on Cr)", "starting_structure": "a guess, made by putting other elements into a known structure and scaling its cell"}, "ground_state": {"method": "r²SCAN+U", "program": "dft", "energy_above_hull_meV_per_atom": 39, "magnetic_order": "antiferromagnetic"}, "run_times": {"this_property": ["HSE06 single point (20 atoms, 24 k-points, spin-polarised): 2.6 min on 16 vCPUs (AMD EPYC).", "HSE06 DFPT permittivity and Born charges with their ground state (20 atoms, 24 k-points, further k-points of its own for the field's response, spin-polarised): 6.8 min on 32 vCPUs (Intel Xeon).", "Together these used 4.3 vCPU-hours."]}}